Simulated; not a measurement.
{"title": "Cu dissolved in Nb₂N", "series": ["Cu in conducting nitrides, between the sites", "Cu in conducting nitrides, on a metal's site", "Cu in conducting nitrides, on a non-metal's site", "Guests in Nb₂N, between the sites", "Guests in Nb₂N, on the N site", "Guests in Nb₂N, on the Nb site"], "method": "Plane-wave PAW DFT in our DFT code, in a neutral periodic cell of the ideal crystal, of fixed size, at 0 K, with no zero-point energy or spin–orbit coupling. The learned potential PET-OMat-S 1.0 proposed starting structures, and gives none of the values. r²SCAN relaxed them with quicker settings: a 2×2×2 k-mesh, a smearing of 0.2 eV, coarser grids, larger cores for a host's late metals, and plane waves that fade out around 390 eV. r²SCAN's energies are single points at those structures, on a 6×6×6 mesh (interpolated from a coarser one) with that cutoff at 510 eV and a search for lower electronic and magnetic states, and are extrapolated from a smearing of 0.1 eV to none. PBEsol, RPBE and optB86b-vdW gave single points on the coarse mesh, with spin only where r²SCAN has moments and with those structures stretched to each one's own lattice, and take r²SCAN's correction for the mesh.", "definitions": "A solution energy is that of putting one guest atom in the crystal, and is positive where that costs energy. The guest comes from face-centred cubic Cu. A removed host atom goes to a reservoir at either of two limits. Each is where the host meets that pure element (body-centred cubic Nb; N₂ gas) or, if that comes first, where the other element's vacancies cost nothing. Each method has its own limits, which are named as in r²SCAN. These are outer bounds, which ignore antisites, the host's other compounds and any that the guest would form. A relaxation volume is by how much the defect would swell the crystal at a fixed shape (which the bulk modulus also assumes), from the cell's pressure. The strain energy is roughly what that swelling would take off the solution energy, and hasn't been taken off. A route's highest saddle includes the making of any vacancy, and so is its activation energy in equilibrium, along its easiest direction. Routes and sites that aren't listed aren't compared, and may be lower.", "known_errors": "These solution energies haven't been checked against measurements. Interstitials' barriers in compounds haven't been checked against measurements. In compounds, activation energies were on average 51% off the measured ones, and 9 of 10 were too high. That misses our mark for the values. In tests, a final mesh 1.6 times as dense moved 9 solution energies by 0.03 eV on average (0.9% of their size, and 0.06 eV at most). Cells of twice the size moved 15 solution energies by 0.05 eV on average (1.4% of their size, and 0.19 eV at most). VASP in our DFT code's place moved 9 solution energies by 0.01 eV on average (0.3% of their size, and 0.03 eV at most).", "host": {"name": "Nb₂N", "structure": "ε-Fe₂N type, a hexagonal metal with half its octahedral holes filled", "space_group": "P-31m (162)", "r²SCAN lattice constants, Å": [5.304, 5.304, 4.977], "r²SCAN bulk modulus, GPa": 270, "supercell": "108 sites, at least 11.72 Å from their images", "formation energy, eV per atom": {"r²SCAN": -1.05, "PBEsol": -1.07, "RPBE": -0.81, "optB86b-vdW": -1.05}, "r²SCAN mean Bader charges, e": {"Nb": 0.89, "N": -1.78}, "r²SCAN chemical potentials, in eV from the pure elements'": {"Nb-rich": {"Nb": 0.0, "N": -3.15}, "N-rich": {"Nb": -1.58, "N": 0.0}}}, "sites": {"on the Nb site": {"solution energy, eV": {"against pure Nb": {"r²SCAN": 2.63, "PBEsol": 2.71, "RPBE": 2.45, "optB86b-vdW": 2.62}, "Nb-rich": {"r²SCAN": 2.63, "PBEsol": 2.71, "RPBE": 2.45, "optB86b-vdW": 2.62}, "N-rich": {"r²SCAN": 1.05, "PBEsol": 1.11, "RPBE": 1.23, "optB86b-vdW": 1.05}}, "agreement": "r²SCAN, PBEsol, RPBE and optB86b-vdW put its value against pure Nb from 2.45 to 2.71 eV, a spread of 10% of r²SCAN's value.", "in r²SCAN": {"guest's nearest atoms' distances, Å": {"N": [2.25, 2.33, 2.33], "Nb": [2.8, 2.84, 2.84, 2.91, 2.91]}, "guest's Bader charge, e": -0.04, "guest's Bader volume, Å³": 13.4, "guest's moment, μB": 0.0, "relaxation volume, Å³": -2.2, "those distances in the perfect crystal, Å": {"N": [2.16, 2.17, 2.17]}, "guest's distance from the site, Å": 0.28, "largest move of a host atom, Å": 0.1, "strain energy of the fixed cell, eV": 0.0, "atoms around the guest (x y z from it, Å)": "N -0.99 1.72 1.05; N -0.98 -1.44 -1.54; N 1.75 0.13 -1.54; Nb 0.83 -1.43 2.26; Nb -1.82 0.12 2.18; Nb 0.81 1.64 2.18; Nb -0.09 -2.90 -0.27; Nb 2.56 -1.36 -0.27; Nb -2.68 -1.40 -0.24; Nb 2.56 1.62 -0.24; Nb -2.69 1.64 -0.24; Nb -0.07 3.15 -0.24; Nb 0.82 -1.42 -2.70; Nb -1.81 0.07 -2.76; Nb 0.84 1.61 -2.76"}}, "on the N site": {"solution energy, eV": {"against pure N": {"r²SCAN": 6.09, "PBEsol": 6.38, "RPBE": 5.47, "optB86b-vdW": 6.25}, "Nb-rich": {"r²SCAN": 2.93, "PBEsol": 3.16, "RPBE": 3.04, "optB86b-vdW": 3.1}, "N-rich": {"r²SCAN": 6.09, "PBEsol": 6.38, "RPBE": 5.47, "optB86b-vdW": 6.25}}, "agreement": "r²SCAN, PBEsol, RPBE and optB86b-vdW put its value against pure N from 5.47 to 6.38 eV, a spread of 15% of r²SCAN's value.", "in r²SCAN": {"guest's nearest atoms' distances, Å": {"Nb": [2.38, 2.38, 2.38, 2.38, 2.38, 2.38]}, "guest's Bader charge, e": -1.38, "guest's Bader volume, Å³": 15.5, "guest's moment, μB": 0.0, "relaxation volume, Å³": 13.1, "those distances in the perfect crystal, Å": {"Nb": [2.17, 2.17, 2.17, 2.17, 2.17, 2.17]}, "guest's distance from the site, Å": 0.0, "largest move of a host atom, Å": 0.26, "strain energy of the fixed cell, eV": 0.1, "atoms around the guest (x y z from it, Å)": "Nb 1.94 0.14 -1.38; Nb 1.09 1.61 1.38; Nb -1.09 1.61 -1.38; Nb -1.94 0.13 1.38; Nb -0.85 -1.75 -1.38; Nb 0.85 -1.75 1.38; N 2.71 1.56 0.00; N -2.71 1.56 0.00; N 0.00 -3.13 0.00", "each Wyckoff site's energy over the lowest, with the quicker settings, eV": [["1a", 0.71], ["2d", 0.0]]}}, "added, as an interstitial": {"solution energy, eV": {"r²SCAN": 4.05, "PBEsol": 4.1, "RPBE": 4.14, "optB86b-vdW": 3.95}, "agreement": "r²SCAN, PBEsol, RPBE and optB86b-vdW put it from 3.95 to 4.14 eV, a spread of 5% of r²SCAN's value.", "in r²SCAN": {"form": "The guest lies off the sites, 2.17 Å from the nearest.", "guest's nearest atoms' distances, Å": {"Nb": [2.36, 2.36, 2.36, 2.36, 2.36, 2.36], "N": [2.57, 2.57, 3.07, 3.07, 3.07, 3.07, 3.07, 3.07]}, "guest's Bader charge, e": -0.84, "guest's Bader volume, Å³": 12.6, "guest's moment, μB": 0.0, "relaxation volume, Å³": 10.9, "atoms around the guest (x y z from it, Å)": "Nb 0.96 -1.65 1.39; Nb -1.91 0.00 1.39; Nb 0.95 1.65 1.39; Nb -0.95 -1.65 -1.39; Nb -0.95 1.65 -1.39; Nb 1.91 0.00 -1.39; N 0.00 0.00 2.57; N 0.00 0.00 -2.57; N 0.00 -3.07 0.00; N -2.66 -1.53 0.00; N 2.66 -1.53 0.00; N -2.66 1.53 0.00; N 0.00 3.07 0.00; N 2.66 1.53 0.00", "strain energy of the fixed cell, eV": 0.07}}}, "compared": {"Nb-rich": {"lowest of these sites": {"r²SCAN": "Nb site", "PBEsol": "Nb site", "RPBE": "Nb site", "optB86b-vdW": "Nb site"}, "each route's highest saddle over the guest on its lowest site, eV": {"as an interstitial": {"r²SCAN": 2.86, "PBEsol": 2.78, "RPBE": 2.99, "optB86b-vdW": 2.7}, "by Nb vacancies": {"r²SCAN": 5.59, "PBEsol": 5.89, "RPBE": 5.2, "optB86b-vdW": 5.68}}, "lowest of these routes": {"r²SCAN": "as an interstitial", "PBEsol": "as an interstitial", "RPBE": "as an interstitial", "optB86b-vdW": "as an interstitial"}}, "N-rich": {"lowest of these sites": {"r²SCAN": "Nb site", "PBEsol": "Nb site", "RPBE": "Nb site", "optB86b-vdW": "Nb site"}, "each route's highest saddle over the guest on its lowest site, eV": {"as an interstitial": {"r²SCAN": 4.44, "PBEsol": 4.39, "RPBE": 4.21, "optB86b-vdW": 4.28}, "by Nb vacancies": {"r²SCAN": 4.01, "PBEsol": 4.28, "RPBE": 3.98, "optB86b-vdW": 4.1}}, "lowest of these routes": {"r²SCAN": "by Nb vacancies", "PBEsol": "by Nb vacancies", "RPBE": "by Nb vacancies", "optB86b-vdW": "by Nb vacancies"}}}, "run_times": ["r²SCAN relaxation of the perfect supercell, in our DFT code (108 atoms): 61 s on 16 vCPUs (AMD EPYC).", "r²SCAN single points at the full cutoff, on the fine mesh with a search for lower electronic states, and on the coarse mesh, in our DFT code, 5 runs (108 to 109 atoms): 679 to 1,044 s each on 16 vCPUs (AMD EPYC).", "single points in PBEsol, RPBE, optB86b-vdW, in our DFT code, 4 runs (108 to 109 atoms): 130 to 572 s each on 8 vCPUs (AMD EPYC).", "relaxations of a reference crystal or molecule in each functional, in our DFT code, 8 runs (1 to 9 atoms): 6 to 87 s each on 8 vCPUs (AMD EPYC).", "a search for single sites' forms with the learned potential PET-OMat-S 1.0, which only proposes structures, 2 runs (108 atoms): 54 to 193 s each on 4 vCPUs (AMD EPYC, Intel Xeon).", "r²SCAN relaxations of one site, in our DFT code, 2 runs (108 atoms): 76 to 175 s each on 8 vCPUs (AMD EPYC).", "r²SCAN single points at the full cutoff, on the fine mesh with a search for lower electronic states, and on the coarse mesh, in our DFT code (108 atoms): 320 s on 32 vCPUs (AMD EPYC).", "a search for forms and paths with the learned potential PET-OMat-S 1.0, which only proposes structures (109 atoms): 678 s on 8 vCPUs (Intel Xeon).", "a stretch of the search for the lowest path, which is many r²SCAN relaxations and elastic bands, in our DFT code, 2 runs (109 atoms): 360 to 2,959 s each on 16 vCPUs (AMD EPYC).", "single points in HSE06, in our DFT code (109 atoms): 50 s on one H200."]}